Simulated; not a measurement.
{"formula": "ZrPt6Al", "space_group": "P4/mmm", "property": "relaxed structure and formation energy", "method": {"name": "r²SCAN", "program": "our DFT code", "known_error": "On alloys and other crystals with few anions or none in our tests, it missed measured formation enthalpies by 0.05 eV per atom and volumes by 1.5% on average. Its competing phases and elements may have used any of our builds. Put on one zero, their energies agreed within 0.13 meV per atom in nine of ten, but about one magnetic run in fifty ended in another state."}, "notes": ["A learned potential took the relaxation's first steps, and DFT finished it. No distortion of lower symmetry was looked for, except any that an order of spins or orbitals brings, so the crystal may be unstable against one.", "The values with spin–orbit coupling rest on a further run, with no atom moved. All the others leave it out. In our tests on six compounds, our DFT code and VASP differed by 0.01 eV per atom on average in the coupling's effect on the formation energy.", "The hull is built from a list of measured and predicted phases of these elements, in the same method. Most of those were relaxed by a learned potential and then loosely by DFT, which in a few left the potential's cell as it was.", "In our tests the cohesive energies of 22 transition metals missed by 0.4 eV per atom on average, and a compound carries its elements' errors in proportion.", "The states at the Fermi level are averaged over about 0.1 eV.", "A label such as Pt1 counts that element's sites, in the structure's order.", "The formation energy is relative to ω-Zr (lower in r²SCAN than its usual form), fcc Pt and fcc Al.", "Our list of phases has no other structure of this formula, so none was compared."], "structure": {"cell": {"a": 3.973, "c": 7.859}, "sites": [["Zr", "1a", 0, 0, 0], ["Pt", "1c", 0.5, 0.5, 0], ["Pt", "1d", 0.5, 0.5, 0.5], ["Pt", "4i", 0, 0.5, 0.2566], ["Al", "1b", 0, 0, 0.5]], "relaxed_in": "r²SCAN", "before_relaxation": {"source": "a calculated one from the Alexandria database", "space_group": "P4/mmm", "cell": {"a": 4.003, "c": 7.919}, "sites": [["Zr", "1a", 0, 0, 0], ["Pt", "1c", 0.5, 0.5, 0], ["Pt", "1d", 0.5, 0.5, 0.5], ["Pt", "4i", 0, 0.5, 0.2567], ["Al", "1b", 0, 0, 0.5]]}}, "values": {"formation_energy_eV_per_atom": -0.929, "energy_above_hull_meV_per_atom": 1, "cohesive_energy_eV_per_atom": 6.35, "band_gap_eV": 0.0, "states_at_fermi_level_per_eV_per_atom": 0.48, "unenhanced_sommerfeld_coefficient_mJ_per_K2_per_mol_of_atoms": 1.13, "density_g_per_cm3": 17.25, "volume_Å3_per_atom": 15.51, "magnetic_order": "none", "formation_energy_with_spin_orbit_eV_per_atom": -0.898, "band_gap_with_spin_orbit_eV": 0.0, "states_at_fermi_level_with_spin_orbit_per_eV_per_atom": 0.49, "dimensions_of_bonding": 3, "is_polar": false, "nearest_neighbours_Å": {"Pt–Al": 2.76, "Pt–Pt": 2.76, "Zr–Pt": 2.81}, "neighbours": {"Zr": "12 Pt (4 at 2.81 and 8 at 2.83 Å) [cuboctahedron]", "Pt1": "4 Zr at 2.81 Å and 8 Pt at 2.83 Å [cuboctahedron]", "Pt2": "8 Pt at 2.76 Å and 4 Al at 2.81 Å [cuboctahedron]", "Pt3": "8 Pt (2 at 2.76, 4 at 2.81 and 2 at 2.83 Å), 2 Al at 2.76 Å and 2 Zr at 2.83 Å [cuboctahedron]", "Al": "12 Pt (8 at 2.76 and 4 at 2.81 Å) [cuboctahedron]"}, "shortest_distances_of_other_pairs_Å": {"Zr–Al": 3.93, "Zr–Zr": 3.97, "Al–Al": 3.97}, "lowest_mixture_of_other_formulas": [{"formula": "Zr2Pt9Al", "space_group": "P4/mmm", "share_of_atoms": 0.75, "formation_energy_eV_per_atom": -0.994, "structure_is_from": "Alexandria"}, {"formula": "Pt3Al", "space_group": "P4/mbm", "share_of_atoms": 0.25, "formation_energy_eV_per_atom": -0.736, "structure_is_from": "the Materials Project"}], "energy_above_that_mixture_meV_per_atom": 1}, "notes_on_the_results": {"notes": ["The relaxed crystal is itself among the listed phases, one from Alexandria.", "No lower state came from starting with parallel spins."]}, "run_times": {"relaxation_and_ground_state": ["The learned potential PET-MAD, first guess at the structure, which DFT may not use (8 atoms): 9 s on 4 vCPUs (Intel Xeon).", "Our DFT code, r²SCAN single point, 5 runs (8 atoms): from 7 s (294 k-points, light settings) to 14 s (810 k-points) on 4 vCPUs (AMD EPYC), summing to 48 s.", "Our DFT code, r²SCAN relaxation (8 atoms, 294 k-points, 5 steps): 11 s on 4 vCPUs (AMD EPYC).", "Our DFT code, r²SCAN relaxation (8 atoms, 810 k-points, 4 steps): 12 s on 16 vCPUs (AMD EPYC).", "Our DFT code, r²SCAN single point with band energies (8 atoms, 384 k-points, bands at 178 k-points): 15 s on 4 vCPUs (AMD EPYC).", "Our DFT code, r²SCAN single point with density of states (8 atoms, 144 k-points, 1,152-point k-mesh for the density of states): 13 s on 4 vCPUs (AMD EPYC).", "Our DFT code, r²SCAN+SOC single point with density of states (8 atoms, 144 k-points, 1,152-point k-mesh for the density of states): 16 s on 16 vCPUs (AMD EPYC).", "Together these used 14 vCPU-minutes."]}}